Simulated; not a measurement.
{"material": "AlN with Ca on 16.7% of the cation sites and Zr on 16.7% of the cation sites, as a (0001) film at -2% biaxial strain", "wanted": "its permittivity, stiffness and piezoelectric constants", "series": ["AlN with 8 X on cation sites and 8 Zr on cation sites, in a cell of 48 formula units, as a film at -2% strain: the element X changes", "AlN with 8 Ca on cation sites and 8 X on cation sites, in a cell of 48 formula units, as a film at -2% strain: the element X changes", "AlN with n Ca on cation sites and n Zr on cation sites, in a cell of 48 formula units, as a film at -2% strain: the number n changes", "AlN with 8 Ca on cation sites and 8 Zr on cation sites, in a cell of 48 formula units, as a film: the strain changes"], "method": "Plane-wave PAW DFT in our DFT code, at 0 K, in a neutral periodic cell of 48 formula units, Al32Ca8Zr8N48, with a smooth cutoff centred at 570 eV (510 in HSE06). Structures were searched with the learned potential PET-MAD, and relaxed on the forces of r²SCAN+rVV10. The cations are in one fixed quasi-random arrangement. The film is a bulk cell with no surfaces, whose plane is held at this strain from the same composition's stress-free wurtzite phase (positive is tensile). Its height is free. Values in r²SCAN, PBEsol and LDA are each relaxed again in that functional, on its own lattice. Gaps are between the last filled and the first empty level on four k-points that include Γ, after a search for lower electronic states, and HSE06's are on the r²SCAN+rVV10 structures. Optical permittivities and Born charges are by perturbation theory, on k-points that our DFT code refines. The ions' harmonic response, the stiffness and the Berry phases are by finite differences on the k-point (¼, ¼, ¼).", "definitions": "Permittivities are relative and at fixed strain, stiffnesses are at fixed field, and piezoelectric constants are the proper ones. All are those of one domain, with no part from moving walls, hopping defects or a change of phase. Axis 3 is c, from a cation to the anion that it bonds along c, and the tensors are averaged about it. d33f = e33/C33 and e31f = e31 − e33·C13/C33 are a clamped film's, kt² = e33²/(e33² + ε₀·ε33·C33), and the sound speed is the longitudinal one at open circuit. Stiffnesses are the slopes of the stress in the strained state, and C13 is that of σ3. The effective polar frequency is that at which one vibration with all the Born charges' strength would give the ions' part of the permittivity. The shifts are means along axis 3, for a field or a strain along it, and linearity is tested only there. Coordinations are Hoppe's effective ones.", "known_errors": ["Mean errors of r²SCAN+rVV10 against measurements at room temperature, with marks that were set beforehand: undoped wurtzites' stiffness, 5% on 15 values (mark 10%); undoped wurtzites' piezoelectric constants, 17% on 6 values (mark 20%); undoped wurtzites' static permittivity, 8% on 5 values (mark 15%); AlScN's stiffness, 5% on 14 values (mark 10%) and 8% on 6 changes with doping (mark 50%); AlScN's piezoelectric constants e, 10% on 11 values (mark 20%) and 22% on 2 changes with doping (mark 50%); AlScN's piezoelectric constants d, 13% on 7 values (mark 30%); d33 in wurtzite alloys other than AlScN, 57% on 4 values (mark 30%), which misses; their gain in d33, 37% on 6 changes with doping (mark 50%); AlN alloys' coupling, 36% on 7 values (mark 30%) and 65% on 2 changes with doping (mark 50%), which misses; AlN alloys' sound speed, 6% on 5 values (mark 7%) and 20% on 3 changes with doping (mark 50%); AlN alloys' static permittivity, 19% on 8 values (mark 20%); wurtzites' optical permittivity, 12% on 11 values (mark 10%) and 37% on 5 changes with doping (mark 50%), which misses.", "For AlN and its alloys alone, the sizes were off by these amounts: static permittivity −35 to +15% (9 values); constants e −13 to +24% (14 values); constants d −22 to +28% (9 values); coupling −4 to +94% (7 values); stiffness −16 to +14% (19 values); optical permittivity −6 to −3% (3 values).", "Most alloys' measured values are films' or resonators', and laboratories differ by up to about half, so that error may not all be the method's. Strained films, GaN's piezoelectric constants and hosts other than AlN, GaN and ZnO weren't checked against measurements.", "Against denser k-meshes, in three alloys, the semilocal permittivities, stiffnesses and e33 moved by 0.2% at most, and the shears' e by under 2%.", "In 8 polar cells VASP, along our DFT code's patterns of shifts, differed on average by 12.6% in the ions' part of ε33, 1.2% in e33 and 0.3% in C33.", "In 12 nitride alloys, the standard deviation between two or three quasi-random arrangements was 0 to 8% in e33, 1 to 12% in d33f and 0 to 5% in ε33."], "phases": {"wurtzite": {"static_permittivity_33": {"r²SCAN+rVV10": 12.36, "r²SCAN": 12.49, "PBEsol": 13.08, "LDA": 12.77}, "static_permittivity_11": {"r²SCAN+rVV10": 10.17, "r²SCAN": 10.16, "PBEsol": 10.81, "LDA": 10.69}, "optical_permittivity_33": {"r²SCAN+rVV10": 5.26, "r²SCAN": 5.23, "PBEsol": 5.79, "LDA": 5.74}, "optical_permittivity_11": {"r²SCAN+rVV10": 5.11, "r²SCAN": 5.08, "PBEsol": 5.61, "LDA": 5.57}, "e33_C_per_m2": {"r²SCAN+rVV10": 1.36, "r²SCAN": 1.27, "PBEsol": 1.43, "LDA": 1.56}, "e31_C_per_m2": {"r²SCAN+rVV10": -0.87, "r²SCAN": -0.86, "PBEsol": -0.86, "LDA": -0.89}, "e15_C_per_m2": {"r²SCAN+rVV10": -0.52, "r²SCAN": -0.49, "PBEsol": -0.52, "LDA": -0.54}, "d33f_pm_per_V": {"r²SCAN+rVV10": 5.25, "r²SCAN": 4.89, "PBEsol": 5.91, "LDA": 6.21}, "e31f_C_per_m2": {"r²SCAN+rVV10": -1.52, "r²SCAN": -1.45, "PBEsol": -1.57, "LDA": -1.7}, "thickness_coupling_kt2_percent": {"r²SCAN+rVV10": 6.1, "r²SCAN": 5.3, "PBEsol": 6.8, "LDA": 7.9}, "C33_GPa": {"r²SCAN+rVV10": 260, "r²SCAN": 260, "PBEsol": 242, "LDA": 251}, "C11_GPa": {"r²SCAN+rVV10": 277, "r²SCAN": 277, "PBEsol": 262, "LDA": 272}, "C12_GPa": {"r²SCAN+rVV10": 139, "r²SCAN": 137, "PBEsol": 136, "LDA": 143}, "C13_GPa": {"r²SCAN+rVV10": 124, "r²SCAN": 120, "PBEsol": 121, "LDA": 130}, "C44_GPa": {"r²SCAN+rVV10": 66, "r²SCAN": 67, "PBEsol": 62, "LDA": 64}, "sound_speed_along_c_km_per_s": {"r²SCAN+rVV10": 8.6, "r²SCAN": 8.57, "PBEsol": 8.33, "LDA": 8.43}, "gap_eV": {"r²SCAN+rVV10": 1.94, "r²SCAN": 1.96, "PBEsol": 1.62, "LDA": 1.58, "HSE06": 2.7}, "lattice_constants_A": {"r²SCAN+rVV10": [3.24, 5.252], "r²SCAN": [3.244, 5.264], "PBEsol": [3.244, 5.248], "LDA": [3.219, 5.2]}, "what_explains_them_in_r²SCAN+rVV10": {"c_over_a": 1.621, "mean_u": 0.381, "least_and_most_buckling_of_a_column_A": [0.3, 0.8], "volume_per_cation_site_A3": 23.87, "density_g_per_cm3": 3.748, "by_element": {"Al": {"coordination": 3.9, "bond_A": 1.898, "bader_charge_e": 2.49, "born_charge_11_33_e": [2.62, 2.73], "shift_against_N_pm_per_MV_per_cm": 0.27, "shift_against_N_pm_per_percent_of_strain": 0.54}, "Ca": {"coordination": 4.0, "bond_A": 2.263, "bader_charge_e": 1.42, "born_charge_11_33_e": [2.21, 2.24], "shift_against_N_pm_per_MV_per_cm": 0.42, "shift_against_N_pm_per_percent_of_strain": 2.32}, "Zr": {"coordination": 3.9, "bond_A": 2.056, "bader_charge_e": 2.25, "born_charge_11_33_e": [3.82, 3.97], "shift_against_N_pm_per_MV_per_cm": 0.42, "shift_against_N_pm_per_percent_of_strain": 1.77}, "N": {"coordination": 3.5, "bond_A": 1.934, "bader_charge_e": -2.27, "born_charge_11_33_e": [-2.76, -2.85]}}, "mean_stress_in_the_plane_GPa": -5.7, "effective_polar_frequency_11_33_per_cm": [563, 492], "ions'_part_of_the_permittivity_33": {"linear": 7.1, "between fields of ±1 MV/cm": 7.1}, "with_the_ions_clamped": {"e33_C_per_m2": -0.64, "C33_GPa": 391}, "ions'_part_of_e33_C_per_m2": {"linear": 2.0, "between strains of ±0.5%": 2.0}}}}, "changes": {"from": "AlN with Ca on 16.7% of the cation sites and Zr on 16.7% of the cation sites, as a (0001) film at 0% biaxial strain", "the wurtzite phase's static permittivity along c": {"r²SCAN+rVV10": -1.01, "r²SCAN": -1.23, "PBEsol": -1.07, "LDA": -0.99, "methods_agree_on_the_sign": "yes"}, "the wurtzite phase's e33, in C/m²": {"r²SCAN+rVV10": -0.44, "r²SCAN": -0.4, "PBEsol": -0.5, "LDA": -0.52, "methods_agree_on_the_sign": "yes"}, "the wurtzite phase's d33 with its plane clamped, in pm/V": {"r²SCAN+rVV10": -2.92, "r²SCAN": -2.69, "PBEsol": -3.69, "LDA": -3.86, "methods_agree_on_the_sign": "yes"}, "the wurtzite phase's thickness coupling kt², in %": {"r²SCAN+rVV10": -4.9, "r²SCAN": -4.1, "PBEsol": -6.1, "LDA": -6.8, "methods_agree_on_the_sign": "yes"}, "the wurtzite phase's C33, in GPa": {"r²SCAN+rVV10": 40, "r²SCAN": 40, "PBEsol": 41, "LDA": 44, "methods_agree_on_the_sign": "yes"}}, "r²SCAN+rVV10_structure_of_the_wurtzite_phase": {"cell_A": [[9.719, 0.0, 0.0], [0.0, 11.222, 0.0], [0.0, 0.0, 10.505]], "fractional_positions": {"Al": "0.9983 0.0123 0.9931; 0.1672 0.2425 0.0000; 0.0016 0.1556 0.2445; 0.9942 0.0096 0.5022; 0.1530 0.2585 0.5035; 0.9957 0.1710 0.7464; 0.1602 0.4144 0.7433; 0.9891 0.6729 0.2669; 0.1594 0.9300 0.2599; 0.9893 0.4996 0.5185; 0.9868 0.6688 0.7428; 0.1572 0.9191 0.7471; 0.3293 0.1662 0.2593; 0.5078 0.4066 0.2572; 0.5121 0.2514 0.4920; 0.3325 0.4954 0.0174; 0.5021 0.7386 0.9952; 0.5137 0.9240 0.2636; 0.5187 0.7522 0.5029; 0.5119 0.9025 0.7401; 0.8335 0.2445 0.9860; 0.6723 0.1567 0.2595; 0.6765 0.9976 0.5015; 0.8346 0.2453 0.5042; 0.6715 0.1643 0.7338; 0.8310 0.4117 0.7427; 0.6573 0.4948 0.9961; 0.8372 0.9237 0.2621; 0.6790 0.4994 0.5073; 0.8296 0.7566 0.5110; 0.6721 0.6640 0.7428; 0.8410 0.9260 0.7429", "Ca": "0.1624 0.4024 0.2491; 0.3446 0.9896 0.0024; 0.3447 0.0081 0.4895; 0.3302 0.1565 0.7354; 0.5085 0.4128 0.7523; 0.3390 0.6863 0.7661; 0.6679 0.0019 0.9904; 0.8083 0.7637 0.9852", "Zr": "0.9933 0.4960 0.9845; 0.1415 0.7604 0.0105; 0.1604 0.7566 0.5001; 0.5044 0.2502 0.0095; 0.3387 0.6740 0.2348; 0.3342 0.4908 0.4978; 0.8328 0.4065 0.2526; 0.6731 0.6684 0.2537", "N": "0.9971 0.9974 0.1851; 0.1643 0.2171 0.1774; 0.9959 0.1704 0.4314; 0.1431 0.4235 0.4595; 0.0034 0.0113 0.6819; 0.1381 0.2618 0.6813; 0.0019 0.1759 0.9335; 0.1772 0.4112 0.9473; 0.9804 0.5217 0.1832; 0.1478 0.7599 0.2157; 0.9821 0.6589 0.4482; 0.1384 0.9227 0.4345; 0.9945 0.5011 0.7046; 0.1338 0.7595 0.6895; 0.9974 0.6624 0.9211; 0.1464 0.9199 0.9306; 0.3386 0.9966 0.2340; 0.5071 0.2422 0.2124; 0.3266 0.2129 0.4341; 0.5282 0.4161 0.4368; 0.3339 0.9553 0.7006; 0.5226 0.2354 0.6624; 0.3320 0.1813 0.9485; 0.4908 0.4235 0.9697; 0.3564 0.4961 0.2033; 0.5135 0.7676 0.1796; 0.3503 0.6749 0.4384; 0.5359 0.9018 0.4358; 0.3112 0.4974 0.6841; 0.5311 0.7482 0.6726; 0.3235 0.6637 0.0005; 0.5120 0.8773 0.9148; 0.6740 0.0001 0.2106; 0.8347 0.2354 0.1766; 0.6770 0.1639 0.4381; 0.8369 0.4122 0.4502; 0.6736 0.9992 0.6849; 0.8352 0.2499 0.6849; 0.6728 0.1880 0.9137; 0.8150 0.4088 0.9334; 0.6624 0.4908 0.1833; 0.8413 0.7617 0.2099; 0.6774 0.6616 0.4472; 0.8402 0.9182 0.4474; 0.6963 0.5100 0.6794; 0.8319 0.7562 0.6939; 0.6368 0.6410 0.9242; 0.8592 0.9386 0.9148"}}, "run_times": ["one phase's search with PET-MAD, and its r²SCAN+rVV10 relaxations in our DFT code, 2 runs (96 atoms): 194 to 240 s each on 8 vCPUs (AMD EPYC).", "one phase's r²SCAN+rVV10 relaxations in our DFT code as a clamped film, with starts and steps from PET-MAD (96 atoms): 165 s on 8 vCPUs (Intel Xeon).", "r²SCAN+rVV10 relaxations and responses to fields and strains, for 1 phase, in our DFT code (96 atoms): 1,656 s on 16 vCPUs (Intel Xeon).", "the phases relaxed again in r²SCAN, in our DFT code, with steps from PET-MAD (96 atoms): 124 s on 8 vCPUs (Intel Xeon).", "r²SCAN relaxations and responses to fields and strains, for 1 phase, in our DFT code (96 atoms): 894 s on 16 vCPUs (AMD EPYC).", "the phases relaxed again in PBEsol, in our DFT code, with steps from PET-MAD (96 atoms): 76 s on 8 vCPUs (Intel Xeon).", "PBEsol relaxations and responses to fields and strains, for 1 phase, in our DFT code (96 atoms): 406 s on 16 vCPUs (AMD EPYC).", "the phases relaxed again in LDA, in our DFT code, with steps from PET-MAD (96 atoms): 101 s on 8 vCPUs (Intel Xeon).", "LDA relaxations and responses to fields and strains, for 1 phase, in our DFT code (96 atoms): 920 s on 16 vCPUs (Intel Xeon).", "HSE06 single points in our DFT code, with a search for lower electronic states (96 atoms): 12 s on one H100."]}